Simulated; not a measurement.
{"formula": "Ba2ZnMoO6", "space_group": "Fm-3m", "property": "surface energy and band edges", "of": {"face": "(1 0 0)", "termination": "half a plane of Ba, with O at 0.10 Å beneath it as cut"}, "method": {"name": "r²SCAN on a slab, with HSE06 for the band edges that are marked so", "program": "dft", "known_error": "In our tests on ten faces, ionisation energies were on average 0.4 eV off in HSE06 and 0.8 in r²SCAN, and up to 1.1 and 1.7 too low (MgO), and seven faces' affinities 0.3 and 0.4 eV off on average, and up to 0.9 and 1.2; the surface energy is untested."}, "notes": ["The band edges are the crystal's own, and leave out the face's states in the gap.", "The cut leaves half of one plane on each side, and a face that ends in a whole plane can have very different values.", "The cut breaks 36.5 Ba–O (2.87 Å) and 6.1 Zn–O (2.13 Å) bonds per nm², for the two new faces together.", "The slab is bare and stoichiometric. A learned potential (PET-OMat) chose its cut and starting positions, from which r²SCAN relaxed it, with its middle held. A reconstruction may have been missed.", "The remaining notes are on the crystal's structure and ground state.", "The gap in r²SCAN is typically 20 to 30% too narrow, by our tests."], "structure": {"cell": {"a": 8.111}, "sites": [["Ba", "8c", 0.25, 0.25, 0.25], ["Zn", "4a", 0, 0, 0], ["Mo", "4b", 0.5, 0.5, 0.5], ["O", "24e", 0.2626, 0, 0]], "relaxed_in": "r²SCAN", "starting_structure": "a calculated one from the Materials Cloud three-dimensional crystals database, as copied in the data set Massive Atomic Diversity", "slab": {"atoms": 100, "thickness_A": 20.3, "surface_cell": {"a": 8.11, "b": 8.11, "gamma": 90.0}}}, "values": {"surface_energy_J_per_m2": 0.98, "ionisation_energy_eV": 4.27, "electron_affinity_eV": 1.69, "ionisation_energy_hse06_eV": 5.02, "electron_affinity_hse06_eV": 1.39, "gap_at_face_eV": 2.34, "filled_surface_states_above_valence_top_eV": 0.23, "tensile_surface_stress_averaged_over_directions_N_per_m": 0.5, "outer_atoms_move_out_from_slab_middle_A": {"Ba": -0.28}}, "ground_state": {"method": "r²SCAN", "program": "dft", "energy_above_hull_meV_per_atom": 0, "magnetic_order": "none"}, "notes_on_the_results": {"notes": ["Another cut of this face gives 1.12 J/m², as the mean of its two sides."]}, "run_times": {"this_property": ["The learned potential PET-OMat, first guess at the structure, which DFT may not use (10 atoms): 7 s on 4 vCPUs (AMD EPYC).", "The learned potential PET-OMat, screening and relaxations of candidate slabs, 3 runs (at most 128 atoms): from 60 s (1 face) to 6.8 min (7 faces) on 16 vCPUs, summing to 9.1 min.", "r²SCAN relaxation in a fixed cell, 8 runs (cell with vacuum): from 13 s (30 atoms, 9 k-points, 5 steps) to 67 s (100 atoms, 6 k-points, 8 steps) on 16 vCPUs (AMD EPYC), summing to 4.8 min.", "r²SCAN single point, 11 runs: from 8 s (10 atoms, 108 k-points) to 52 s (60 atoms, 4 k-points, cell with vacuum) on 4 vCPUs (AMD EPYC), summing to 4.9 min.", "r²SCAN single point, 6 runs (cell with vacuum): from 16 s (60 atoms, 6 k-points) to 45 s (100 atoms, 12 k-points) on 16 vCPUs (AMD EPYC), summing to 2.9 min.", "r²SCAN single point with band energies, 4 runs (cell with vacuum): from 34 s (50 atoms, 16 k-points, bands at 17 k-points) to 2.1 min (100 atoms, 12 k-points, bands at 18 k-points) on 16 vCPUs (AMD EPYC), summing to 4.9 min.", "r²SCAN single point with band energies (10 atoms, 4×4×4 k-mesh, bands at 1 k-point): 5 s on 4 vCPUs (AMD EPYC).", "HSE06 single point with band energies (10 atoms, 4×4×4 k-mesh, bands at 2 k-points): 12 s on 16 vCPUs (Intel Xeon).", "HSE06 single point, 4 runs (cell with vacuum): from 1.9 min (30 atoms, 9 k-points) to 20 min (60 atoms, 6 k-points) on 16 vCPUs (AMD EPYC), summing to 44 min.", "Together these used 18 vCPU-hours.", "These runs were for 4 cuts of its faces together."]}}